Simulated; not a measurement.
{"fragment": "CH3", "formula": "CH3", "covered_by": "CH3*, 7 in the cell, or 7.5 a nm²", "face": "NiAl(110)", "about": "Part of a network of reactions for the thermal atomic layer deposition of NiAl on itself. The slab was cut from the crystal at rev-vdW-DF2's lattice (a = 2.881 Å), and is 6.2 Å thick, with its lowest 50% of atoms held and Al and Ni outermost. In rev-vdW-DF2 it had the lowest surface energy of 8 endings of 5 low-index faces that aren't polar, each in its smallest cell, at chemical potentials midway between those of the film's equilibria with its two neighbouring solids. In rev-vdW-DF2's tests of this slab with Cl, CO and an adatom, a finer k-mesh than the energies' moved an energy of adsorption by up to 0.02 eV (1.2%), a wider cell (where the site was the same) by 0.01 eV (1.1%), and more held layers by 0.04 eV (2.9%), where the percentages are of those energies' mean size.", "method": "Plane-wave PAW DFT in our DFT code. rev-vdW-DF2 made the structures and vibrations, from starts that learned potentials proposed, and r²SCAN+rVV10, optB88-vdW and RPBE are single points on those structures. optB88-vdW is close kin to rev-vdW-DF2, so their agreement shows little. RPBE has no dispersion, so it binds large fragments too weakly, to the slab and to each other. A star marks what is adsorbed. Energies are electronic, with no zero-point energy unless they say so. PET-MAD ran with D3 dispersion. The slab is Al32Ni32, with its lowest 32 atoms held, in a cell of 0.94 nm² by 22.5 Å, with a dipole correction. Its k-mesh is 2×2 shifted for structures and 3×3 for energies, which are extrapolated from a Gaussian smearing of 0.2 eV. Each energy had a search for lower electronic states. rev-vdW-DF2's also tested for a magnet, and the other methods have spin only where it found one. In a bond or a structure the slab's atoms are marked (s) and the layer's (l), and z is from the slab's highest atom under the layer alone. Atoms count as bonded within 1.22 times the sum of their covalent radii plus 0.1 Å, and hollows of different stacking aren't told apart. Wavenumbers are with the slab held still, so by the reduced mass the stretch of a bond to one of its atoms is too low, by up to about half where that atom is much the lighter. The layer is held still too, so the stretch of a heavy atom's bond to one of its light atoms can be several times too low. The layer's copies are spectators, and whatever the equation names is added to them. Every structure has that same count, which stay whole on the slab but are arranged anew, and its energy is taken against the layer alone, as its own search arranged it, which needn't be the lowest way. What is added can squeeze the spectators into the rest of a small cell, which can cost more than on a wide face at this coverage. Only a metal atom that is added, bare or in a complex, may bond to spectators, and not if one of its ligands is their like. Any other bond to one counts as another species, and so as another step. Whether such a layer would form, or last at a process's temperature, isn't tested here.", "the_layer_alone_in_rev-vdW-DF2": {"copies_by_their_bonds": {"C to 1 Al and 2 Ni": 4, "C to 1 Al": 3}}, "known_errors": ["Against 9 binding energies of H, O and small molecules on Ru, Rh and Ir, derived from measurements, the mean absolute error was 0.33 eV (29% of the mean size) in rev-vdW-DF2, 0.49 (43%) in r²SCAN+rVV10, 0.33 (29%) in optB88-vdW and 0.29 (25%) in RPBE. In rev-vdW-DF2, all of them were too strong. RPBE's error is mostly that of NH₃ and two alkanes, which it binds too weakly or not at all. In rev-vdW-DF2, 7 differences between them of over 0.2 eV (0.61 on average) were 25% off, and 100% had the right sign. So rev-vdW-DF2 missed our pass mark (0.2 eV and 25%, with differences under 50% off and 85% right in sign). Trends between faces are barely tested. No measured case had a halogen, a precursor or a large ligand, or was on Mo or a compound.", "That check is of clean faces. Among spectators only two values were checked, water's binding among O on Ru and CO's barrier to burning among O on Rh (with 0.44 of a layer, against the measured 0.5), and the mean absolute error was 0.18 eV (20% of the mean size) in rev-vdW-DF2, 0.33 (37%) in r²SCAN+rVV10, 0.18 (21%) in optB88-vdW and 0.27 (30%) in RPBE. These are too few for a pass.", "A lower arrangement may exist. A fragment that is no step's reactant has seldom had such a start.", "Of 161 random states and tops on covered faces, a search twice as long from another seed found one lower by over 0.1 eV for 29 (18%), by 1.12 eV at most, and only a higher one for 25. It found one for 1 of the 2 that had none.", "In 14 random cases with no spin in the narrower cells, VASP's r²SCAN+rVV10 gave the saddles' heights over their two ends within 0.008 eV of this program's on average (1.0% of their mean size), and 0.04 eV at worst."], "search": "The learned potential PET-MAD relaxed 72 starts, and then 32 changes to the lowest. Some were set aside, as a spectator broke up (17 starts); a spectator rose out of contact with the slab (4 starts). Another learned potential relaxed the lowest again. DFT relaxed 4 of the proposed structures.", "reaction": "CH3(g) → CH3*", "its_energy_eV": {"covered": {"rev-vdW-DF2": -1.81, "r²SCAN+rVV10": -1.84, "optB88-vdW": -1.74, "RPBE": -1.0, "range": "0.84 eV, 53% of their mean size (0.10 eV without RPBE)", "signs": "agree"}, "clean": {"rev-vdW-DF2": -1.69, "r²SCAN+rVV10": -1.69, "optB88-vdW": -1.59, "RPBE": -1.12}}, "rise_from_the_clean_face_eV": {"rev-vdW-DF2": -0.13, "r²SCAN+rVV10": -0.15, "optB88-vdW": -0.15, "RPBE": 0.12, "range": "0.27 eV, 196% of their mean size (0.02 eV without RPBE)", "signs": "differ, but only by RPBE's"}, "in_rev-vdW-DF2": {"bonded": "C to 1 Al and 2 Ni", "bonded_on_the_clean_face": "C to 1 Al and 2 Ni", "bonds_to_the_slab_Å": {"C1–Al(s)": [2.16], "C1–Ni(s)": [2.26, 2.26]}, "own_bonds_Å": {"C1–H2": 1.11, "C1–H3": 1.11, "C1–H4": 1.11}, "bader_charge_e": -0.55, "bader_charges_e": {"C1": -0.63, "H2": 0.02, "H3": 0.03, "H4": 0.03}, "work_function_eV": {"the_layer_alone": 4.27, "with_it": 4.11}, "wavenumbers_cm-1": "217 234 345 439 489 519 1164 1342 1350 2851 2907 2911", "to_the_nearest_spectators_Å": ["H3–H(l) 2.07", "H4–H(l) 2.08", "H2–H(l) 2.29"], "structure_Å": "C1 0.00 0.00 1.32; H2 0.77 -0.55 1.90; H3 0.06 1.05 1.68; H4 -0.97 -0.41 1.68; Al(s) 1.14 -0.81 -0.33; Ni(s) 0.25 1.45 -0.40; Ni(s) -1.29 -0.72 -0.40; H(l) -0.58 2.87 2.44; H(l) -2.90 -0.39 2.44; H(l) 2.73 0.52 2.44"}, "run_times": ["a search for a fragment's layers with the learned potential PET-MAD (128 atoms): 3,520 s on 16 vCPUs (AMD EPYC).", "anneals by molecular dynamics, and relaxations with a learned potential, and not DFT, 2 runs (92 to 96 atoms): 112 to 120 s each on one shared H100.", "relaxations with a learned potential, and not DFT, 3 runs (92 to 96 atoms): 2 to 5 s each on one shared H100.", "rev-vdW-DF2 relaxation of a slab in our DFT code, 13 runs (92 to 96 atoms): 31 to 152 s each on 16 vCPUs (AMD EPYC, Intel Xeon).", "rev-vdW-DF2 single point on a slab in our DFT code, with a search for lower electronic states, 7 runs (92 to 96 atoms): 15 to 360 s each on 16 vCPUs (AMD EPYC, Intel Xeon).", "a search for a fragment's poses with the learned potential PET-MAD (68 atoms): 103 s on 16 vCPUs (AMD EPYC).", "a search for a fragment's poses among spectators with the learned potential PET-MAD (96 atoms): 280 s on 16 vCPUs (AMD EPYC).", "r²SCAN+rVV10 single point on a slab in our DFT code, with a search for lower electronic states, 3 runs (92 to 96 atoms): 85 to 132 s each on 16 vCPUs (AMD EPYC).", "optB88-vdW single point on a slab in our DFT code, with a search for lower electronic states, 3 runs (92 to 96 atoms): 28 to 52 s each on 16 vCPUs (AMD EPYC, Intel Xeon).", "RPBE single point on a slab in our DFT code, with a search for lower electronic states, 3 runs (92 to 96 atoms): 21 to 71 s each on 16 vCPUs (AMD EPYC, Intel Xeon).", "rev-vdW-DF2 force constants of an adsorbate by finite differences in our DFT code (96 atoms): 246 s on 16 vCPUs (AMD EPYC)."]}